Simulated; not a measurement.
{"formula": "ZnGa2S4", "space_group": "I-4", "property": "point defect", "of": {"defect": "interstitial Ga"}, "method": {"name": "HSE06 supercell at one k-point, with the atoms held where r²SCAN left them after a search in PBEsol, and corrected for its size", "program": "VASP 6.6.1, with our DFT code for the band gap and the permittivities, and pydefect 0.10.1 for the correction", "known_error": "This sort of defect wasn't checked systematically, but donors' levels deeper than 0.1 eV were 0.3 eV from measured ones on average, and anion vacancies' 0.5 eV."}, "notes": ["Charges from +3 to −1 were calculated, in a supercell of 56 atoms whose images lie 10.6 Å apart. There, at one mean-value k-point, away from Γ, VASP relaxed twelve defect structures with PBEsol, and then, with r²SCAN, the best at each charge that the defect held. A relaxation stops, often at its first step in the second functional, once it is predicted to gain under 4 meV more in the first or 8 meV in the second, and that gain is counted. One that runs out of steps may have up to 50 meV left. The size correction (after Kumagai and Oba) uses a static permittivity of 8.4 to 8.9 by axis.", "Each charge's spin was chosen at a k-point that splits degenerate levels, and in PBEsol unless another came close there, so a higher one may be the true one. Only its likeliest places were calculated, so a lower one may have been missed. Only the nearest neighbours are listed, so longer bonds may be left out.", "The remaining notes are on the crystal's structure and ground state.", "The gap in r²SCAN is typically 20 to 30% too narrow, by our tests."], "caution": "Some of these results are doubtful; see the notes after them.", "values": {"host_band_gap_eV": 3.54, "stable_charges": [3, 1, 0, -1], "transition_levels": [{"charges": "+3/+1", "above_valence_band_eV": 2.07, "below_conduction_band_eV": 1.48}, {"charges": "+1/0", "above_valence_band_eV": 3.22, "below_conduction_band_eV": 0.32}, {"charges": "0/-1", "above_valence_band_eV": 3.31, "below_conduction_band_eV": 0.24}]}, "structure": {"cell": {"a": 5.311, "c": 10.399}, "sites": [["Zn", "2a", 0, 0, 0], ["Ga", "2b", 0, 0, 0.5], ["Ga", "2c", 0, 0.5, 0.25], ["S", "8g", 0.241, 0.2503, 0.6301]], "relaxed_in": "r²SCAN", "starting_structure": "a calculated one from the Materials Project"}, "ground_state": {"method": "r²SCAN", "program": "our DFT code", "energy_above_hull_meV_per_atom": 0, "magnetic_order": "none"}, "notes_on_the_results": {"notes": ["VASP then ran HSE06 on five of the defect's structures and on the perfect cell, with the atoms held. Those are the states that were stable in r²SCAN or might become so, and the hybrid hasn't tested any other charge. The valence-band top is the perfect cell's highest level, moved by r²SCAN's step from its k-point to the true top, and the gap of 3.5 eV is HSE06's by our DFT code.", "As the Fermi level rises through the gap, the defect's charge goes from +3 to +1, then 0, then −1. (+3/+1) lies 2.07 eV above the valence-band top and 1.48 eV below the conduction-band bottom. It takes more than one electron at once (negative U), and there the charge +2 lies 0.17 eV higher. (+1/0) lies 3.22 eV above the valence-band top and 0.32 eV below the conduction-band bottom. (0/−1) lies 3.31 eV above the valence-band top and 0.24 eV below the conduction-band bottom.", "Counting from the valence-band top, the study from r²SCAN's energies, in the same gap, has (+3/+1) at 2.02 eV; (+1/0) at 3.08 eV; (0/−1) at 3.24 eV.", "At a charge of +3, it has 4 S at 2.29 Å. At a charge of +1, it has 3 S at 2.47 to 2.50 Å, 1 Zn at 2.81 Å and 2 Ga at 2.84 to 2.91 Å. At a charge of 0, with one unpaired electron and 53% of the atoms' spin on two Ga, it has 3 S at 2.29 to 2.54 Å and 1 Ga at 2.42 Å, and one S atom has moved 0.9 Å away from it. At a charge of −1, it has 3 S at 2.32 to 2.69 Å and 2 Ga at 2.41 to 2.63 Å, and one S atom has moved 1.0 Å off its site.", "The charge 0 is stable by only 0.04 eV, which is within this method's error, so it may not be stable at all. HSE06 often makes so wide a gap too narrow, by a few tenths of an eV or, in the widest, by over 2 eV, so levels may lie further from one edge or both than is given, and one just inside the true gap may be missed."]}, "run_times": {"this_property": ["Our DFT code, r²SCAN single point (7 atoms, 75 k-points): 6 s on 4 vCPUs (AMD EPYC).", "Our DFT code, HSE06 single point with band energies (7 atoms, 75 k-points, bands at 3 k-points): 35 s on 16 vCPUs (AMD EPYC).", "Our DFT code, r²SCAN single point with band energies (7 atoms, 128 k-points, bands at 4 k-points): 7 s on 4 vCPUs (AMD EPYC).", "Our DFT code, r²SCAN DFPT Γ-point phonons, permittivity and Born charges with their ground state (7 atoms, 5×5×5 k-mesh, further k-points of its own for the field's response): 15 s on 16 vCPUs (AMD EPYC).", "pydefect, finite-size charge corrections, 18 runs: 2 to 3 s each on 4 vCPUs, summing to 49 s.", "Its runs, timed or not, include those on the perfect crystal, and the semilocal search for the defect's structures."]}}